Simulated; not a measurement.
{"formula": "TiGa2Al", "space_group": "I-4m2", "property": "orbital make-up of the electronic states", "method": {"name": "r²SCAN, with Löwdin's projections of the states", "program": "our DFT code", "known_error": "In our tests on 61 crystals, our DFT code and VASP agreed within 0.05 eV on a centre and 1 point on a share nine times in ten, but another choice of orbitals often changes a share by 10 to 60% of itself, and typically moves a centre by 0.1 eV, or by 0.3 for an early metal's d and 0.7 for a metal's p."}, "notes": ["Our DFT code projects the states on free atoms' orbitals, made orthogonal by Löwdin's method, and our own script averages over energy, so counts and shares are approximate.", "A shell's centre is the mean energy of the middle 80% of its filled states, over all its element's atoms, and its marks are the means around their 10% and 90% points. Its count includes its share of the bonds, so a formally empty shell has one too.", "Energies are from the Fermi level, and states are counted down to −17 eV. A shell may have gaps between its marks, so its centre is a mean and needn't be a level. Weight in a distant band can pull a mark far out, and the centre too.", "Densities of states are of both spins, and are converged to about 5%, except beside narrow peaks and in dips. Those at the Fermi level are averaged over about 0.1 eV, so beside a steep edge they take in its tail.", "The rest of the states lies in shells that aren't named, such as most elements' outer s, or in no orbital, as between the atoms. Most metals' empty p shells aren't projected on, so their neighbours' counts and shares take in part of that weight."], "values": {"filled_shells": {"Ti 3d": {"electrons_per_atom": 3.1, "centre_eV": -1.51, "lower_mark_eV": -4.9, "upper_mark_eV": -0.3}, "Ga 4s": {"electrons_per_atom": 1.1, "centre_eV": -6.25, "lower_mark_eV": -9.9, "upper_mark_eV": -2.0}, "Ga 4p": {"electrons_per_atom": 2.2, "centre_eV": -3.65, "lower_mark_eV": -8.3, "upper_mark_eV": -0.9}, "Al 3p": {"electrons_per_atom": 2.1, "centre_eV": -3.92, "lower_mark_eV": -9.0, "upper_mark_eV": -0.8}}, "states_at_the_fermi_level_per_eV_per_atom": 0.34, "mean_states_per_eV_per_atom_in_ranges_from_the_fermi_level": {"−1.5 to 0 eV": 0.6, "−0.3 to 0 eV": 0.39, "0 to 0.3 eV": 0.31, "0 to 1.5 eV": 0.3}, "shares_at_the_fermi_level_percent": {"Ti 3d": 66, "Ga 4p": 19, "Al 3p": 9, "Ga 4s": 3, "the rest": 3}, "states_at_the_fermi_level_per_eV_per_atom_of_its_element": {"Ti 3d": 0.89, "Ga 4s": 0.02, "Ga 4p": 0.13, "Al 3p": 0.12}}, "structure": {"cell": {"a": 3.765, "c": 8.726}, "sites": [["Ti", "2a", 0, 0, 0], ["Ga", "2b", 0, 0, 0.5], ["Ga", "2c", 0, 0.5, 0.25], ["Al", "2d", 0, 0.5, 0.75]], "relaxed_in": "r²SCAN", "starting_structure": "a calculated one from the Open Quantum Materials Database"}, "ground_state": {"method": "r²SCAN", "program": "our DFT code", "energy_above_hull_meV_per_atom": 0, "magnetic_order": "none"}, "notes_on_the_results": {"notes": ["Within 1.5 eV of the Fermi level the density of states, per eV and atom and averaged over about 0.1 eV, is highest (0.83) at −1.25 eV. It stays above half of that from −2.28 to −0.23 eV, which reaches beyond those 1.5 eV. Within 1.5 eV of the Fermi level it is lowest (0.15) at +1.10 eV."]}, "run_times": {"this_property": ["Our DFT code, r²SCAN single point with density of states (4 atoms, 10×10×10 k-mesh, 19×19×19 k-mesh for the density of states): 37 s on 4 vCPUs (AMD EPYC)."]}}